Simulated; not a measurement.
{"formula": "TmTe2", "space_group": "P4/nmm", "property": "optical response and colour of a metal", "method": {"name": "r²SCAN+rVV10", "program": "our DFT code", "known_error": "In our tests on 21 metals, its reflectance near 633 nm missed the measured one by 4 percentage points in the median, but by 19 to 28 in copper, TiN and AuAl₂, and in an earlier test by 38 in VN."}, "notes": ["The spectrum is that of independent particles, without local fields or spin–orbit coupling. The free electrons' damping isn't calculated, but taken as 0.1 eV. The transitions between bands are smeared by 0.1 eV, and their lifetimes, which would smooth peaks and dips, are left out.", "A reflectance is a flat surface's at normal incidence, and the colour is that of its mirror reflection in daylight. They and ε are means over polarisations. The film is free-standing and has that mean ε, and the sunlight is AM1.5G. The sphere is far smaller than the wavelength, and a value for a range is a mean over photon energy. The dip is the lowest clear local minimum from 390 to 750 nm, and its place is only rough.", "The 4f electrons of Tm are held in the core, so every transition from or to them is missing.", "The lowest plasmon is taken as the first energy at which ε₁ rises through zero with an ε₂ under 2, or under 5 if that zero is sharp. The strongest peak of energy loss can lie far higher. Over 8 eV ε₁ often grazes zero, so the plasmon can be many eV wide, and another zero could have counted. Its energy hasn't been tested against measurement.", "The remaining notes are on the crystal's structure and ground state.", "Tm is calculated as trivalent, with its 4f electrons held in the core, so their moment and levels are left out. Its PAW file is pslibrary's, regenerated with an added f projector that was set by agreement with VASP.", "The ground state's values with spin–orbit coupling are our DFT code's without it, plus the changes that VASP finds in r²SCAN, since our DFT code can't add it with our PAW files that hold 4f electrons in the core."], "structure": {"origin_choice": 2, "cell": {"a": 4.392, "c": 8.703}, "sites": [["Tm", "2c", 0.25, 0.25, 0.2707], ["Te", "2a", 0.75, 0.25, 0], ["Te", "2c", 0.25, 0.25, 0.6281]], "relaxed_in": "r²SCAN+rVV10", "starting_structure": "a calculated one from the Materials Project"}, "values": {"unscreened_plasma_energy_of_free_electrons_eV": 5.1, "least_unscreened_plasma_energy_over_polarisations_eV": 0.28, "polarisation_of_plasmon_and_onset": "across c", "lowest_plasmon_eV": 16.79, "interband_onset_eV": null, "reflectance_percent": {"450 nm": 34, "550 nm": 25, "633 nm": 30, "650 nm": 31}, "permittivity_at_633_nm": {"ε1": 5.2, "ε2": 4.1}, "dip_in_reflectance": {"wavelength_nm": 560, "reflectance_percent": 25}, "interband_ε2": {"0.5 eV": 4.6, "0.75 eV": 1.5, "1 eV": 1.1, "1.25 eV": 1.8, "1.5 eV": 2.6, "2 eV": 3.8, "3 eV": 11, "5 eV": 12}, "colour_CIELAB": {"L*": 59, "a*": 8, "b*": -10, "C*": 13}, "sunlight_absorbed_by_an_opaque_piece_percent": 52, "daylight_through_a_10_nm_film_percent": 62, "width_of_hyperbolic_range_eV": 1.26, "absorption_of_a_small_sphere_in_water_um2_per_um3": {"400 to 700 nm": 11, "700 to 1350 nm": 11}, "mean_interband_ε2_from_800_to_2500_nm": 1.9}, "ground_state": {"method": "r²SCAN+rVV10", "program": "our DFT code", "energy_above_hull_meV_per_atom": 74, "magnetic_order_without_4f_moments": "none"}, "notes_on_the_results": {"notes": ["The free electrons' plasma energy is 5.10 eV (6.2 across c and 0.3 along c). The plasmon is given for light polarised across c, where the crystal conducts best. That polarisation's ε₁ first rises through zero at 1.88 eV, but with an ε₂ of 4.9 that is too damped to count as a plasmon. With such a loss a zero counts only if its width is under a fifth of its energy, and this one's width is 1.22 eV. The lowest zero that is sharp, or has little loss, is the plasmon at 16.79 eV.", "Up to 8 eV, the mean ε₂ of the transitions between bands has a local peak of 18 at 4.1 eV. For light polarised across c, the ε₂ of the transitions between bands is already over 1 at 0.3 eV, the lowest energy that is looked at, so no onset is given. A clear window, in which it stays under 1 just above the plasmon, is looked for only where the plasmon lies under 5 eV.", "At 633 nm, depending on the polarisation, it reflects 27% across c and 35% along c, a contrast of 7 points by the unrounded values.", "Between 0.5 and 5 eV, a small sphere of it in water absorbs with its most prominent peak at 1.62 eV, where its cross-section for each volume is 26 μm² per μm³ and ε is −3.3 + 4.5i for the polarisation that absorbs most. By 5 eV that cross-section has risen further, to 45. The sphere's plasmon needs ε₁ near −3.5 and a small ε₂.", "From 0.3 eV, the lowest energy that is looked at, to 1.56 eV the crystal is hyperbolic: ε₁ is negative for one polarisation and positive for another, and in both larger in size than ε₂. The loss matters least at 0.88 eV, where ε is −41 + 7.3i across c and 12 + 0.12i along c. Its upper end is set by the negative ε₁, and just beyond it ε is −4.3 + 4.4i across c."]}, "run_times": {"this_property": ["Our DFT code, r²SCAN+rVV10 single point with independent-particle optics (6 atoms, 384 k-points, 57 empty bands): 10 min on 4 vCPUs (AMD EPYC)."]}}